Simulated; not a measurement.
{"material": "amorphous Zr₀.₆Zn₀.₄O₁.₆ on Si", "family": "amorphous insulators on silicon, germanium and other cubic channels", "design": {"channel": "Si", "host": "Zr", "guest": "Zn", "share": 0.4, "nitrogen": 0}, "what": "one periodic stack of amorphous Zr₀.₆Zn₀.₄O₁.₆ and Si(001), with two interfaces", "formula": "Zn18Zr27O88Si88", "method": "A stack is periodic, with two abrupt interfaces on Si(001), and has no native oxide, interlayer, hydrogen or fixed charge. The insulator has just enough extra anions to take the electrons of the faces' cut bonds. The insulator was melted and quenched between the faces by the learned potential PET-MAD, with every mass set to 25 u, under restraints that keep the channel whole, its back bonds free of anions, the anions apart and the film unpolarised. Then r²SCAN relaxed it for up to about eight steps at one k-point, with the channel's inner planes held, and lined up the two sides by the potentials at their atoms. The insulator's edges are medians over 6 cells of the glass alone, which PET-MAD quenched and r²SCAN relaxed. They are from PBE0 with 1/ε∞ of exact exchange, in one snapshot of PET-MAD's zero-point and 300 K vibrations. The channel's edges are HSE06's at r²SCAN's lattice, with the valence edge raised as spin–orbit coupling raises r²SCAN's. The code is our DFT code, but for the channel's lattice and spin–orbit shift and the glass's ε∞, which are VASP's.", "check_against_measurements": {"summary": "This method failed its check, against internal photoemission from one group on 12 channels and photoemission from seven groups on silicon. Between channels, a change in the insulator's conduction edge over the channel's valence edge was 0.68 eV off (root mean square), where 0.5 was allowed and predicting no change gives 0.70. A change of insulator was 0.69 eV off for electrons, against 0.64, and 0.87 for holes, against 0.92. Without silica, both were about twice as far off as predicting no change. Against internal photoemission, the conduction edges of insulators other than silica lay 0.5 eV too low on silicon, on average, and 0.5 eV too high on germanium. Barriers for holes were 0.7 eV too high on average, and Al₂O₃'s and HfO₂'s on silicon 0.9 to 2.3 eV too high. Nine of the alloy channels weren't compared, SiGe among them. The channel's gap, which the barrier for electrons subtracts, is unchecked, as are the density, the permittivity and the bonds.", "properties": {}}, "caveats": ["The potential feels no long-range field, and it sets where the ions near the interface end up, and so the interface's dipole. Melting eight pairs again in r²SCAN moved their mean barriers by up to 0.7 eV, and the standard errors leave that out.", "A stack has a gap if r²SCAN gives it over 0.3 eV at its one k-point. The others are averaged in, and the mean is unsound if they are the majority.", "By our own rule, a cell is partly crystallised if its cations' strongest Bragg peak is over half a perfect crystal's. Glassy ones have 0.15 to 0.4 of it, and some lie between.", "The hybrid's gaps of these glasses can miss those of real films by about 2 eV either way. Silica's is 9.9 eV against a measured 8.9 (Afanas'ev and Stesmans, 2000)."], "why_null": "On silicon, melts by this potential put the conduction edges of Al₂O₃, AlN and ZrO₂ 0.9 to 1.7 eV below those from internal photoemission, so such melts' barriers are left null where the cations are mostly Al or mostly Zr.", "against_photoemission": "This very pair wasn't compared. In the check's ZrO₂ on Si, the insulator's conduction edge over the channel's valence edge is 0.57 eV below the median of 3 series of measurements (whose values span 1.0 eV), and the barrier for holes is 0.30 eV above the median of 3 series of measurements (whose values span 0.6 eV). This design may miss by another amount.", "this_stack": {"electron_barrier_ev": null, "hole_barrier_ev": null, "r2scan_gap_at_one_k_point_ev": 1.25}, "mean_of_all_stacks": {"electron_barrier_ev": null, "hole_barrier_ev": null, "percent_with_a_gap": 100.0}, "partly_crystallised": false, "strongest_bragg_peak_of_the_cations": 0.197, "mean_atom_of_the_channel_faces": {"bonds_to_insulator_anions": 2.0, "bonds_to_insulator_cations": 0.0, "bonds_along_the_face": 0.0, "share_with_under_four_bonds": 0.0}, "largest_force_left_ev_angstrom": 0.074, "quench_ps": 14.1, "structure_from_learned_potential": {"lattice_angstrom": [[10.88, 0.0, 0.0], [0.0, 10.88, 0.0], [0.0, 0.0, 30.701]], "sites_fractional": [["Si", 0.0144, 0.0092, 0.4436], ["Si", 0.2191, 0.2216, 0.4433], ["Si", 0.0268, 0.5202, 0.4387], ["Si", 0.2328, 0.726, 0.4404], ["Si", 0.5256, 0.0063, 0.4486], ["Si", 0.7288, 0.2232, 0.4493], ["Si", 0.5216, 0.5208, 0.4422], ["Si", 0.7301, 0.7283, 0.4474], ["Si", 0.1275, 0.3708, 0.3974], ["Si", 0.3769, 0.1177, 0.4038], ["Si", 0.1252, 0.8729, 0.3983], ["Si", 0.3799, 0.6243, 0.3977], ["Si", 0.6271, 0.3688, 0.4019], ["Si", 0.8697, 0.1208, 0.402], ["Si", 0.6296, 0.8724, 0.4009], ["Si", 0.8745, 0.6268, 0.4004], ["Si", 0.995, 0.2472, 0.3555], ["Si", 0.2528, 0.9991, 0.3555], ["Si", 0.9969, 0.7507, 0.3545], ["Si", 0.253, 0.4983, 0.3541], ["Si", 0.4977, 0.248, 0.3568], ["Si", 0.7504, 0.9982, 0.3554], ["Si", 0.5012, 0.7536, 0.3547], ["Si", 0.7506, 0.497, 0.3561], ["Si", 0.125, 0.125, 0.3101], ["Si", 0.375, 0.375, 0.3101], ["Si", 0.125, 0.625, 0.3101], ["Si", 0.375, 0.875, 0.3101], ["Si", 0.625, 0.125, 0.3101], ["Si", 0.875, 0.375, 0.3101], ["Si", 0.625, 0.625, 0.3101], ["Si", 0.875, 0.875, 0.3101], ["Si", 0.0, 0.0, 0.2658], ["Si", 0.25, 0.25, 0.2658], ["Si", 0.0, 0.5, 0.2658], ["Si", 0.25, 0.75, 0.2658], ["Si", 0.5, 0.0, 0.2658], ["Si", 0.75, 0.25, 0.2658], ["Si", 0.5, 0.5, 0.2658], ["Si", 0.75, 0.75, 0.2658], ["Si", 0.125, 0.375, 0.2215], ["Si", 0.375, 0.125, 0.2215], ["Si", 0.125, 0.875, 0.2215], ["Si", 0.375, 0.625, 0.2215], ["Si", 0.625, 0.375, 0.2215], ["Si", 0.875, 0.125, 0.2215], ["Si", 0.625, 0.875, 0.2215], ["Si", 0.875, 0.625, 0.2215], ["Si", 0.0, 0.25, 0.1772], ["Si", 0.25, 0.0, 0.1772], ["Si", 0.0, 0.75, 0.1772], ["Si", 0.25, 0.5, 0.1772], ["Si", 0.5, 0.25, 0.1772], ["Si", 0.75, 0.0, 0.1772], ["Si", 0.5, 0.75, 0.1772], ["Si", 0.75, 0.5, 0.1772], ["Si", 0.125, 0.125, 0.1329], ["Si", 0.375, 0.375, 0.1329], ["Si", 0.125, 0.625, 0.1329], ["Si", 0.375, 0.875, 0.1329], ["Si", 0.625, 0.125, 0.1329], ["Si", 0.875, 0.375, 0.1329], ["Si", 0.625, 0.625, 0.1329], ["Si", 0.875, 0.875, 0.1329], ["Si", 0.9968, 0.9993, 0.0872], ["Si", 0.2492, 0.2554, 0.0891], ["Si", 0.999, 0.5019, 0.0858], ["Si", 0.2524, 0.7506, 0.0878], ["Si", 0.5023, 0.9953, 0.0888], ["Si", 0.7484, 0.252, 0.087], ["Si", 0.4961, 0.5002, 0.0874], ["Si", 0.7556, 0.7487, 0.0861], ["Si", 0.1288, 0.3781, 0.0416], ["Si", 0.3756, 0.1261, 0.0486], ["Si", 0.126, 0.8732, 0.0435], ["Si", 0.3801, 0.6316, 0.0412], ["Si", 0.6134, 0.3708, 0.0421], ["Si", 0.8742, 0.1278, 0.0418], ["Si", 0.6301, 0.8761, 0.0426], ["Si", 0.8788, 0.6259, 0.037], ["Si", 0.0241, 0.2301, 0.9982], ["Si", 0.2336, 0.0257, 0.0053], ["Si", 0.0316, 0.7396, 0.9924], ["Si", 0.2375, 0.5242, 0.9979], ["Si", 0.5056, 0.2198, 0.9973], ["Si", 0.7272, 0.0246, 0.9973], ["Si", 0.5323, 0.7311, 0.9967], ["Si", 0.7236, 0.5085, 0.9988], ["O", 0.4542, 0.1451, 0.7537], ["O", 0.676, 0.7837, 0.7806], ["O", 0.8119, 0.5912, 0.6893], ["O", 0.8055, 0.3151, 0.5912], ["Zr", 0.0269, 0.8874, 0.6549], ["O", 0.497, 0.9432, 0.4966], ["Zn", 0.0365, 0.2022, 0.7026], ["O", 0.6255, 0.3383, 0.6881], ["O", 0.2036, 0.2678, 0.6997], ["O", 0.9159, 0.9009, 0.7744], ["Zn", 0.8234, 0.6345, 0.8889], ["O", 0.1815, 0.7146, 0.8891], ["Zr", 0.4044, 0.5832, 0.618], ["O", 0.6222, 0.6255, 0.4574], ["O", 0.2073, 0.9256, 0.6426], ["O", 0.0153, 0.8112, 0.9465], ["O", 0.9508, 0.9649, 0.6006], ["O", 0.6352, 0.9736, 0.8603], ["Zr", 0.8235, 0.236, 0.8019], ["Zn", 0.3855, 0.3051, 0.5899], ["O", 0.7512, 0.5088, 0.543], ["O", 0.6314, 0.017, 0.7132], ["O", 0.1154, 0.117, 0.4581], ["O", 0.045, 0.5377, 0.7576], ["O", 0.1301, 0.1266, 0.9882], ["Zr", 0.9449, 0.5111, 0.8123], ["O", 0.2447, 0.2876, 0.8915], ["O", 0.2828, 0.4839, 0.948], ["Zn", 0.2787, 0.7296, 0.8361], ["O", 0.5661, 0.6, 0.6579], ["Zr", 0.5876, 0.0627, 0.5471], ["O", 0.4974, 0.4428, 0.8667], ["Zn", 0.1302, 0.8679, 0.5181], ["O", 0.9035, 0.1834, 0.7468], ["O", 0.8995, 0.6827, 0.8289], ["Zr", 0.8576, 0.3543, 0.909], ["O", 0.021, 0.7593, 0.5461], ["O", 0.0284, 0.477, 0.5725], ["O", 0.161, 0.8693, 0.8236], ["O", 0.9801, 0.3159, 0.833], ["O", 0.3753, 0.9355, 0.8812], ["Zr", 0.8702, 0.8648, 0.5468], ["O", 0.7772, 0.9731, 0.9523], ["O", 0.059, 0.4571, 0.6654], ["O", 0.2424, 0.2011, 0.5943], ["O", 0.7635, 0.7684, 0.5878], ["O", 0.2558, 0.261, 0.4932], ["Zr", 0.311, 0.0331, 0.6106], ["O", 0.2659, 0.3509, 0.7888], ["Zn", 0.2785, 0.7281, 0.7146], ["Zn", 0.675, 0.6636, 0.5447], ["Zn", 0.305, 0.9934, 0.8215], ["O", 0.4789, 0.2091, 0.5437], ["O", 0.3075, 0.6651, 0.7766], ["Zn", 0.2187, 0.5164, 0.7811], ["O", 0.7987, 0.1156, 0.6677], ["O", 0.4328, 0.2396, 0.9505], ["Zr", 0.1441, 0.5465, 0.9046], ["O", 0.4623, 0.9294, 0.7896], ["Zn", 0.7729, 0.7346, 0.6478], ["O", 0.8485, 0.859, 0.6835], ["O", 0.915, 0.9363, 0.8684], ["Zr", 0.3869, 0.8095, 0.543], ["O", 0.6294, 0.6197, 0.985], ["Zr", 0.5517, 0.0952, 0.8103], ["Zn", 0.0975, 0.6404, 0.5838], ["Zr", 0.0793, 0.8902, 0.8887], ["O", 0.8066, 0.4203, 0.7799], ["O", 0.0094, 0.2333, 0.5556], ["Zn", 0.6628, 0.4094, 0.5847], ["O", 0.5061, 0.6852, 0.5619], ["Zr", 0.8222, 0.0065, 0.7266], ["O", 0.7064, 0.7545, 0.879], ["Zn", 0.782, 0.0421, 0.8969], ["Zr", 0.1001, 0.9217, 0.7609], ["Zr", 0.0979, 0.3405, 0.6091], ["Zr", 0.5028, 0.7343, 0.7771], ["Zr", 0.6166, 0.16, 0.6697], ["O", 0.6226, 0.1175, 0.4668], ["O", 0.7978, 0.2069, 0.8751], ["O", 0.5009, 0.4318, 0.5969], ["O", 0.6318, 0.2714, 0.8075], ["Zr", 0.6185, 0.449, 0.8227], ["O", 0.28, 0.7024, 0.5834], ["O", 0.1752, 0.1104, 0.7946], ["O", 0.1307, 0.6216, 0.4531], ["O", 0.312, 0.5878, 0.6777], ["Zr", 0.3223, 0.1029, 0.909], ["O", 0.2703, 0.4367, 0.6134], ["Zn", 0.2911, 0.2108, 0.7489], ["O", 0.4606, 0.7171, 0.8434], ["O", 0.4103, 0.1465, 0.8487], ["Zr", 0.791, 0.8523, 0.8243], ["O", 0.7854, 0.2767, 0.4932], ["O", 0.2383, 0.9806, 0.5479], ["O", 0.1265, 0.6207, 0.9791], ["O", 0.7711, 0.0323, 0.5473], ["O", 0.0986, 0.7693, 0.7176], ["O", 0.2631, 0.9543, 0.7331], ["O", 0.1367, 0.4943, 0.8421], ["O", 0.4648, 0.9481, 0.5812], ["Zr", 0.9986, 0.6027, 0.6951], ["O", 0.7429, 0.0574, 0.7921], ["Zn", 0.1557, 0.1475, 0.5333], ["O", 0.5687, 0.5482, 0.7652], ["Zr", 0.6473, 0.5111, 0.7042], ["O", 0.7631, 0.7764, 0.4965], ["O", 0.7564, 0.4313, 0.9547], ["O", 0.0028, 0.2092, 0.6405], ["O", 0.962, 0.5245, 0.9059], ["O", 0.9716, 0.4567, 0.4809], ["Zr", 0.438, 0.9784, 0.7197], ["Zn", 0.239, 0.4302, 0.683], ["Zn", 0.398, 0.3772, 0.9102], ["O", 0.6197, 0.127, 0.9859], ["O", 0.3091, 0.9911, 0.9619], ["O", 0.0209, 0.7049, 0.6392], ["O", 0.4558, 0.4723, 0.4854], ["O", 0.2768, 0.7847, 0.4874], ["O", 0.4355, 0.0825, 0.6609], ["O", 0.4945, 0.7854, 0.9498], ["Zn", 0.4195, 0.3183, 0.502], ["O", 0.9763, 0.2805, 0.9512], ["O", 0.4552, 0.7916, 0.7162], ["Zr", 0.1665, 0.2664, 0.8335], ["O", 0.7712, 0.4716, 0.8609], ["Zr", 0.8916, 0.3901, 0.5336], ["O", 0.1511, 0.0577, 0.8896], ["Zr", 0.8561, 0.1406, 0.604], ["Zr", 0.5315, 0.8311, 0.8885], ["O", 0.9815, 0.9463, 0.4903], ["O", 0.6403, 0.1368, 0.6061], ["O", 0.0215, 0.0129, 0.7071]]}, "structure_after_r2scan": {"lattice_angstrom": [[10.88, 0.0, 0.0], [0.0, 10.88, 0.0], [0.0, 0.0, 30.701]], "sites_fractional": [["Si", 0.0135, 0.0109, 0.4432], ["Si", 0.219, 0.2225, 0.4435], ["Si", 0.0276, 0.521, 0.439], ["Si", 0.2318, 0.7275, 0.4401], ["Si", 0.5253, 0.0096, 0.4482], ["Si", 0.7284, 0.2259, 0.4488], ["Si", 0.5221, 0.5217, 0.4419], ["Si", 0.7293, 0.7301, 0.4471], ["Si", 0.1275, 0.3717, 0.3976], ["Si", 0.3762, 0.1188, 0.404], ["Si", 0.1241, 0.8739, 0.3982], ["Si", 0.3795, 0.6254, 0.398], ["Si", 0.6275, 0.3707, 0.4016], ["Si", 0.8687, 0.122, 0.402], ["Si", 0.6292, 0.8743, 0.4011], ["Si", 0.8745, 0.6273, 0.401], ["Si", 0.9956, 0.2476, 0.3554], ["Si", 0.2524, 0.9994, 0.3553], ["Si", 0.9966, 0.7503, 0.3544], ["Si", 0.253, 0.4987, 0.3541], ["Si", 0.4981, 0.2486, 0.3567], ["Si", 0.7505, 0.9988, 0.3549], ["Si", 0.5014, 0.7538, 0.3546], ["Si", 0.7513, 0.4981, 0.3559], ["Si", 0.125, 0.125, 0.3101], ["Si", 0.375, 0.375, 0.3101], ["Si", 0.125, 0.625, 0.3101], ["Si", 0.375, 0.875, 0.3101], ["Si", 0.625, 0.125, 0.3101], ["Si", 0.875, 0.375, 0.3101], ["Si", 0.625, 0.625, 0.3101], ["Si", 0.875, 0.875, 0.3101], ["Si", 0.0, 0.0, 0.2658], ["Si", 0.25, 0.25, 0.2658], ["Si", 0.0, 0.5, 0.2658], ["Si", 0.25, 0.75, 0.2658], ["Si", 0.5, 0.0, 0.2658], ["Si", 0.75, 0.25, 0.2658], ["Si", 0.5, 0.5, 0.2658], ["Si", 0.75, 0.75, 0.2658], ["Si", 0.125, 0.375, 0.2215], ["Si", 0.375, 0.125, 0.2215], ["Si", 0.125, 0.875, 0.2215], ["Si", 0.375, 0.625, 0.2215], ["Si", 0.625, 0.375, 0.2215], ["Si", 0.875, 0.125, 0.2215], ["Si", 0.625, 0.875, 0.2215], ["Si", 0.875, 0.625, 0.2215], ["Si", 0.0, 0.25, 0.1772], ["Si", 0.25, 0.0, 0.1772], ["Si", 0.0, 0.75, 0.1772], ["Si", 0.25, 0.5, 0.1772], ["Si", 0.5, 0.25, 0.1772], ["Si", 0.75, 0.0, 0.1772], ["Si", 0.5, 0.75, 0.1772], ["Si", 0.75, 0.5, 0.1772], ["Si", 0.125, 0.125, 0.1329], ["Si", 0.375, 0.375, 0.1329], ["Si", 0.125, 0.625, 0.1329], ["Si", 0.375, 0.875, 0.1329], ["Si", 0.625, 0.125, 0.1329], ["Si", 0.875, 0.375, 0.1329], ["Si", 0.625, 0.625, 0.1329], ["Si", 0.875, 0.875, 0.1329], ["Si", 0.9962, 0.0005, 0.0878], ["Si", 0.2497, 0.2547, 0.089], ["Si", 0.9985, 0.5032, 0.086], ["Si", 0.2515, 0.7511, 0.088], ["Si", 0.5012, 0.9962, 0.089], ["Si", 0.7474, 0.2525, 0.0876], ["Si", 0.4955, 0.5005, 0.0878], ["Si", 0.7546, 0.7489, 0.0866], ["Si", 0.1281, 0.3789, 0.0422], ["Si", 0.3742, 0.1248, 0.0476], ["Si", 0.1245, 0.8746, 0.0442], ["Si", 0.3796, 0.6324, 0.0415], ["Si", 0.6129, 0.371, 0.0428], ["Si", 0.8723, 0.1284, 0.0428], ["Si", 0.6289, 0.8762, 0.0434], ["Si", 0.8771, 0.6271, 0.0372], ["Si", 0.0209, 0.2323, 0.0002], ["Si", 0.2288, 0.026, 0.0049], ["Si", 0.029, 0.7427, 0.9938], ["Si", 0.2361, 0.5251, 0.9991], ["Si", 0.5076, 0.2201, 0.9982], ["Si", 0.7273, 0.0233, 0.9987], ["Si", 0.5315, 0.7322, 0.9977], ["Si", 0.7216, 0.5101, 0.0], ["O", 0.4465, 0.1408, 0.7546], ["O", 0.6782, 0.7828, 0.7841], ["O", 0.8079, 0.5938, 0.6899], ["O", 0.801, 0.315, 0.5907], ["Zr", 0.0256, 0.8877, 0.6562], ["O", 0.4966, 0.9464, 0.4965], ["Zn", 0.0365, 0.2056, 0.7037], ["O", 0.6187, 0.3396, 0.688], ["O", 0.2039, 0.2746, 0.7014], ["O", 0.9168, 0.9007, 0.7751], ["Zn", 0.8207, 0.635, 0.892], ["O", 0.1889, 0.7289, 0.8924], ["Zr", 0.4015, 0.5866, 0.6176], ["O", 0.6214, 0.6277, 0.4577], ["O", 0.2046, 0.9288, 0.6427], ["O", 0.0158, 0.8122, 0.947], ["O", 0.948, 0.9676, 0.6022], ["O", 0.6379, 0.9731, 0.8607], ["Zr", 0.8275, 0.2378, 0.8043], ["Zn", 0.3821, 0.309, 0.5898], ["O", 0.7524, 0.5114, 0.5429], ["O", 0.6303, 0.022, 0.7166], ["O", 0.1145, 0.1184, 0.4581], ["O", 0.0428, 0.5389, 0.7597], ["O", 0.1239, 0.1268, 0.9895], ["Zr", 0.9498, 0.5152, 0.8159], ["O", 0.2526, 0.2852, 0.8916], ["O", 0.2785, 0.4865, 0.9483], ["Zn", 0.2762, 0.7263, 0.8363], ["O", 0.561, 0.5993, 0.657], ["Zr", 0.5866, 0.0644, 0.5472], ["O", 0.4995, 0.4423, 0.8669], ["Zn", 0.1293, 0.8706, 0.5169], ["O", 0.909, 0.1831, 0.7495], ["O", 0.9002, 0.6851, 0.8315], ["Zr", 0.8572, 0.3561, 0.9106], ["O", 0.0206, 0.765, 0.547], ["O", 0.0269, 0.4794, 0.5739], ["O", 0.1606, 0.8679, 0.8249], ["O", 0.9849, 0.3166, 0.8376], ["O", 0.3782, 0.9375, 0.882], ["Zr", 0.8691, 0.8684, 0.547], ["O", 0.7759, 0.9708, 0.9534], ["O", 0.059, 0.4614, 0.6667], ["O", 0.2406, 0.2038, 0.5953], ["O", 0.7619, 0.771, 0.5875], ["O", 0.2557, 0.2615, 0.4936], ["Zr", 0.3088, 0.0351, 0.6104], ["O", 0.2495, 0.3426, 0.7941], ["Zn", 0.2765, 0.7323, 0.7168], ["Zn", 0.6737, 0.6654, 0.5439], ["Zn", 0.3112, 0.9872, 0.8225], ["O", 0.4785, 0.2106, 0.5447], ["O", 0.309, 0.6595, 0.7772], ["Zn", 0.218, 0.5115, 0.785], ["O", 0.7957, 0.1201, 0.6695], ["O", 0.4367, 0.2407, 0.9508], ["Zr", 0.1401, 0.5633, 0.9078], ["O", 0.4641, 0.9267, 0.7901], ["Zn", 0.7816, 0.736, 0.6469], ["O", 0.8458, 0.8641, 0.6844], ["O", 0.9219, 0.9416, 0.8698], ["Zr", 0.3858, 0.812, 0.5426], ["O", 0.6274, 0.6204, 0.9851], ["Zr", 0.556, 0.0937, 0.8091], ["Zn", 0.0924, 0.6446, 0.5849], ["Zr", 0.0867, 0.8988, 0.8903], ["O", 0.8121, 0.4187, 0.7832], ["O", 0.0078, 0.2351, 0.5572], ["Zn", 0.6582, 0.4089, 0.5821], ["O", 0.5052, 0.6895, 0.5616], ["Zr", 0.8226, 0.0093, 0.7279], ["O", 0.7077, 0.757, 0.8811], ["Zn", 0.7811, 0.0437, 0.8987], ["Zr", 0.0995, 0.9254, 0.7625], ["Zr", 0.0959, 0.3447, 0.6106], ["Zr", 0.5055, 0.732, 0.7783], ["Zr", 0.6136, 0.1607, 0.6706], ["O", 0.6209, 0.1219, 0.4667], ["O", 0.7984, 0.2079, 0.8763], ["O", 0.4967, 0.4363, 0.5944], ["O", 0.6344, 0.2698, 0.8074], ["Zr", 0.6215, 0.4478, 0.8231], ["O", 0.2781, 0.7058, 0.5833], ["O", 0.1788, 0.0975, 0.7919], ["O", 0.131, 0.6232, 0.4537], ["O", 0.3084, 0.5968, 0.6774], ["Zr", 0.3318, 0.1079, 0.9092], ["O", 0.268, 0.4392, 0.6147], ["Zn", 0.2895, 0.2164, 0.7508], ["O", 0.4589, 0.7166, 0.8446], ["O", 0.4179, 0.1433, 0.8486], ["Zr", 0.7936, 0.8546, 0.8265], ["O", 0.7851, 0.2793, 0.4929], ["O", 0.2351, 0.9838, 0.5484], ["O", 0.1254, 0.6237, 0.9812], ["O", 0.7705, 0.0358, 0.5479], ["O", 0.0886, 0.7683, 0.7174], ["O", 0.2666, 0.9213, 0.7334], ["O", 0.1353, 0.518, 0.8449], ["O", 0.462, 0.9509, 0.5811], ["Zr", 0.9945, 0.6049, 0.6974], ["O", 0.7474, 0.0576, 0.7938], ["Zn", 0.1539, 0.1505, 0.5337], ["O", 0.5723, 0.5473, 0.7656], ["Zr", 0.643, 0.5131, 0.7032], ["O", 0.7633, 0.7786, 0.4964], ["O", 0.7537, 0.4329, 0.9558], ["O", 0.9989, 0.2149, 0.6422], ["O", 0.9601, 0.5282, 0.9087], ["O", 0.9754, 0.4577, 0.4819], ["Zr", 0.4384, 0.9731, 0.7204], ["Zn", 0.2377, 0.4379, 0.6843], ["Zn", 0.3967, 0.3834, 0.9109], ["O", 0.6199, 0.1258, 0.9865], ["O", 0.2918, 0.9908, 0.9589], ["O", 0.0088, 0.7058, 0.6396], ["O", 0.4585, 0.4711, 0.4854], ["O", 0.2756, 0.788, 0.4871], ["O", 0.4342, 0.0771, 0.6623], ["O", 0.4935, 0.7889, 0.951], ["Zn", 0.4217, 0.3162, 0.5011], ["O", 0.9729, 0.2812, 0.953], ["O", 0.4706, 0.7887, 0.7173], ["Zr", 0.1608, 0.2429, 0.8378], ["O", 0.7718, 0.4731, 0.8624], ["Zr", 0.8911, 0.3912, 0.5335], ["O", 0.159, 0.071, 0.8826], ["Zr", 0.8539, 0.1428, 0.605], ["Zr", 0.5326, 0.8301, 0.8894], ["O", 0.9799, 0.9491, 0.4902], ["O", 0.6384, 0.1354, 0.6072], ["O", 0.0241, 0.015, 0.708]]}, "definitions": "The barrier for holes is the channel's valence edge less the insulator's, and that for electrons is the insulator's conduction edge less the channel's. By our own rule, the glass's valence edge passes over one filled level for every 20 anions, which in oxides usually puts it 0.2 to 0.7 eV under the highest, and with nitrogen can put it further. Its conduction edge passes over up to as many empty levels that are spread over fewer than ten atoms.", "run_times": ["r²SCAN and HSE06 on the channel's crystal in our DFT code (8 atoms): 26 s on 16 vCPUs (Intel Xeon).", "melt, quench and vibrations of the glass with PET-MAD, 6 runs (109 atoms): 2,096 to 2,521 s each on 4 vCPUs (AMD EPYC).", "r²SCAN relaxation of the glass in our DFT code, 6 runs (109 atoms): 171 to 1,187 s each on 16 vCPUs (AMD EPYC, Intel Xeon).", "levels of the glass in our DFT code, once with HSE06 and twice with dielectric-dependent PBE0, 6 runs (109 atoms): 314 to 492 s each on 16 vCPUs (AMD EPYC, Intel Xeon).", "melt and quench of the insulator on the channel with PET-MAD, 10 runs (221 atoms): 831 to 1,867 s each on 16 vCPUs (AMD EPYC, Intel Xeon).", "r²SCAN relaxation of the stack in our DFT code, 10 runs (221 atoms): 110 to 210 s each on 16 vCPUs (AMD EPYC, Intel Xeon)."]}